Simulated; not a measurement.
{"step": "Ru(acac)2(CO)* → Ru(acac)(CO)* + acac*", "abbreviations": {"acac": "acetylacetonate, C5H7O2"}, "face": "Ru(10-11)", "about": "Part of a network of reactions for the thermal atomic layer deposition of Ru on itself. The slab was cut from the crystal at rev-vdW-DF2's lattice (a = 2.711, c = 4.276 Å), and is 6.5 Å thick, with its lowest 50% of atoms held. In rev-vdW-DF2 its surface energy is 10% above that of the lowest face that was tried, (0001). In rev-vdW-DF2's tests of this slab with Cl, CO and an adatom, a finer k-mesh than the energies' moved an energy of adsorption by up to 0.02 eV (1.0%), a wider cell (where the site was the same) by 0.008 eV (0.4%), and more held layers by 0.09 eV (4.8%), where the percentages are of those energies' mean size.", "method": "Plane-wave PAW DFT in our DFT code. rev-vdW-DF2 made the structures and vibrations, from starts that learned potentials proposed, and r²SCAN+rVV10, optB88-vdW and RPBE are single points on those structures. optB88-vdW is close kin to rev-vdW-DF2, so their agreement shows little, and RPBE has no dispersion, so it binds large fragments too weakly. A star marks what is adsorbed. Each fragment is alone in its cell on a clean face, where a film that grows is crowded and rough. Energies are electronic, with no zero-point energy unless they say so. The slab is Ru96, with its lowest 48 atoms held, in a cell of 1.59 nm² by 25 Å, with a dipole correction. Its k-mesh is 2×2 shifted for structures and 2×2 shifted for energies, which are extrapolated from a Gaussian smearing of 0.2 eV. Each energy had a search for lower electronic states. rev-vdW-DF2's also tested for a magnet, and the other methods have spin only where it found one. Wavenumbers are with the slab held still, so by the reduced mass the stretch of a bond to one of its atoms is too low, by up to about half where that atom is much the lighter. Reactants and products are each at their lowest found, and apart, from runs that aren't among those timed here. Atoms count as bonded within 1.22 times the sum of their covalent radii plus 0.1 Å, and hollows of different stacking aren't told apart.", "search": "The learned potential PET-MAD began 32 scans, and refined the lowest, which it also tried at 24 other places. Another learned potential climbed from 32 copies of the lowest tops. DFT tried 3 of the lowest paths, and a lower one may exist. Moves between sites and conformers are taken to be faster than the step. One calculator jumped between all these structures, which is the likely cause of any warning on its trajectory's energy.", "known_errors": ["Against 15 barriers of small molecules on Ru, Rh, Ir and NiAl, derived from measurements (three are those of functionals that match molecular beams, one of them RPBE), the mean absolute error was 0.41 eV (46% of the mean size) in rev-vdW-DF2, 0.50 (55%) in r²SCAN+rVV10, 0.35 (39%) in optB88-vdW and 0.16 (18%) in RPBE. On average rev-vdW-DF2 put the 7 from the gas 0.56 eV (77%) too low, the 5 splittings on the surface 0.29 eV (31%) too low and the 3 recombinations 0.28 eV (22%) too high. In rev-vdW-DF2, 29 differences between them of over 0.2 eV (0.87 on average) were 58% off, and 86% had the right sign. So rev-vdW-DF2 missed our pass mark (0.2 eV and 25%, with differences under 50% off and 85% right in sign). RPBE met it. Trends between faces are barely tested. No measured case had a halogen, a precursor or a large ligand, or was on Mo or a silicide.", "In all 26 whole reactions that were checked against tabulated enthalpies (of metal halides, carbonyls and RuO₄), all four methods put the way from the gaseous precursor to the film too far uphill, by a mean 1.6 to 1.9 eV a molecule (47% to 57% of the mean size). Their spread doesn't show this error, and how it's shared among the steps is unknown.", "A random 162 steps were searched again on PET-MAD alone, about three times as hard and from another seed. In rev-vdW-DF2 its top was over 0.1 eV lower (about 14% of a typical barrier) in 24, and that much higher in 11. Only 10 of the lower ones were converged saddles that lead to the products, and those were at most 0.5 eV lower.", "As a test of the program alone, VASP made r²SCAN+rVV10 single points on the same structures for 1099 steps of smaller fragments without spin. Its barriers differed from our DFT code's by a mean 0.004 eV (0.6% of their mean size), and by at most 0.03."], "outcome": "The top is a saddle that was converged on DFT's forces, with a negative curvature along its mode. DFT relaxations from its two sides gave the structures before and after it. Those could stop at 0.05 eV/Å, so either may be a shelf and no true minimum.", "top_above_the_reactants_eV": {"rev-vdW-DF2": 0.54, "r²SCAN+rVV10": 0.63, "optB88-vdW": 0.51, "RPBE": 0.27, "range": "0.36 eV, 74% of their mean size (0.12 eV without RPBE)"}, "reaction_energy_eV": {"rev-vdW-DF2": -0.79, "r²SCAN+rVV10": -0.83, "optB88-vdW": -0.57, "RPBE": -0.76, "range": "0.26 eV, 35% of their mean size (0.26 eV without RPBE)", "signs": "agree"}, "rates": {"about": "By transition-state theory, at kT/h over the highest in free energy of the top and the two sides, with no tunnelling, diffusion or count of equivalent paths. Where two fragments meet, a constant is per site, and is to be multiplied by both coverages. The adsorbate's atoms vibrate harmonically on a rigid slab, with imaginary modes and those under 50 cm⁻¹ raised to that, which understates the entropy of what is loosely bound.", "°C": [200, 300, 400], "forward": {"rev-vdW-DF2_zero_point_change_to_the_top_eV": -0.01, "rev-vdW-DF2_prefactor_over_the_top_at_300_°C_per_s": "2.6e+13", "log10_rate_constant_per_s": {"rev-vdW-DF2": [7.8, 8.8, 9.5], "r²SCAN+rVV10": [6.8, 8.0, 8.8], "optB88-vdW": [8.1, 9.1, 9.7], "RPBE": [10.7, 11.2, 11.5], "range": [3.9, 3.2, 2.7], "range_without_RPBE": [1.3, 1.1, 0.9]}}, "backward": {"rev-vdW-DF2_zero_point_change_to_the_top_eV": 0.04, "rev-vdW-DF2_prefactor_over_the_top_at_300_°C_per_s": "8.2e+13", "log10_rate_constant_per_s": {"rev-vdW-DF2": [-0.6, 2.0, 3.8], "r²SCAN+rVV10": [-2.1, 0.7, 2.7], "optB88-vdW": [2.0, 4.1, 5.6], "RPBE": [2.5, 4.6, 6.0], "range": [4.6, 3.9, 3.3], "range_without_RPBE": [4.1, 3.4, 2.9]}}}, "in_rev-vdW-DF2": {"apart": {"Ru(acac)2(CO)*": "Ru to 3 Ru; C to 1 Ru (×6); O to 2 Ru (×2); C to 2 Ru; H to 1 Ru; O to 1 Ru", "Ru(acac)(CO)*": "Ru to 4 Ru; C to 1 Ru (×2); O to 1 Ru (×2); C to 3 Ru", "acac*": "C to 1 Ru (×3); H to 1 Ru; C to 2 Ru; O to 2 Ru (×2)"}, "along_the_path": {"before": {"eV_against_the_top_on_the_structures_mesh": -0.53, "parting_Ru1–O7_Å": 2.19, "bonded": "Ru to 3 Ru; C to 1 Ru (×7); O to 2 Ru (×2); H to 1 Ru; O to 1 Ru"}, "top": {"eV_against_the_top_on_the_structures_mesh": 0.0, "parting_Ru1–O7_Å": 2.97, "bonded": "Ru to 3 Ru; C to 1 Ru (×5); O to 2 Ru (×2); C to 2 Ru; H to 1 Ru"}, "after": {"eV_against_the_top_on_the_structures_mesh": -0.03, "parting_Ru1–O7_Å": 3.32, "bonded": "Ru to 3 Ru; C to 1 Ru (×6); O to 2 Ru (×2); H to 1 Ru"}}, "at_the_top": {"bonds_to_the_slab_Å": {"Ru1–Ru(s)": [2.47, 2.58, 2.67], "C6–Ru(s)": [2.14], "O7–Ru(s)": [2.11, 2.2], "C8–Ru(s)": [2.11], "C10–Ru(s)": [2.33, 2.52], "C11–Ru(s)": [2.44], "H14–Ru(s)": [1.91], "O15–Ru(s)": [2.15, 2.18], "C22–Ru(s)": [2.34], "C30–Ru(s)": [1.99]}, "own_bonds_Å": {"C2–C6": 1.51, "C6–O7": 1.38, "C6–C8": 1.48, "C8–C10": 1.46, "C10–C11": 1.5, "C11–H14": 1.17, "C10–O15": 1.38, "C16–C20": 1.5, "Ru1–O21": 2.06, "C20–O21": 1.27, "C20–C22": 1.45, "C22–C24": 1.44, "C24–C25": 1.5, "Ru1–O29": 2.08, "C24–O29": 1.28, "Ru1–C30": 2.01, "C30–O31": 1.2}, "bader_charge_e": -1.37, "bader_charges_e": {"Ru1": 0.69, "C2": 0.02, "C6": 0.43, "O7": -1.0, "C8": -0.12, "C10": 0.42, "C11": -0.04, "O15": -1.03, "C16": 0.01, "C20": 0.78, "O21": -1.09, "C22": -0.15, "C24": 0.73, "C25": 0.01, "O29": -1.07, "C30": 0.66, "O31": -1.11}, "work_function_eV": {"clean": 5.2, "with_it": 4.25}, "d_band_centre_of_the_bonded_atoms_when_clean_eV": -1.37, "largest_move_of_a_slab_atom_Å": 0.13, "wavenumbers_cm-1": "50i 49 62 65 71 80 119 122 137 139 146 160 162 167 200 206 208 221 227 246 251 261 268 274 303 321 338 380 383 397 410 423 434 455 475 495 520 562 570 571 579 659 763 827 834 844 895 912 918 959 969 985 994 997 999 1002 1082 1159 1160 1173 1192 1230 1283 1328 1335 1338 1343 1346 1377 1388 1402 1412 1418 1421 1426 1428 1477 1529 1710 2210 2907 2923 2925 2964 2967 2986 2990 2998 3024 3041 3044 3044 3053", "structure_Å": "Ru1 0.00 0.00 1.85; C2 -1.64 4.06 3.14; H3 -1.76 5.15 3.11; H4 -2.06 3.69 4.09; H5 -0.57 3.81 3.11; C6 -2.38 3.44 1.98; O7 -2.07 2.13 1.71; C8 -3.82 3.73 1.78; H9 -4.49 3.00 2.26; C10 -4.37 5.09 1.71; C11 -5.61 5.42 2.49; H12 -5.44 6.32 3.10; H13 -5.94 4.58 3.11; H14 -6.56 5.73 1.89; O15 -3.48 6.13 1.51; C16 -2.70 -2.99 3.30; H17 -2.91 -3.88 2.68; H18 -3.54 -2.30 3.25; H19 -2.55 -3.32 4.34; C20 -1.44 -2.32 2.83; O21 -1.40 -1.05 2.93; C22 -0.31 -3.13 2.43; H23 -0.43 -4.20 2.59; C24 1.01 -2.62 2.71; C25 2.10 -3.54 3.16; H26 1.91 -4.58 2.83; H27 2.14 -3.52 4.26; H28 3.07 -3.21 2.77; O29 1.30 -1.37 2.72; C30 1.01 1.73 1.80; O31 1.43 2.35 2.74; Ru(s) -1.06 -0.51 -0.31; Ru(s) 0.70 1.60 -0.16; Ru(s) 1.55 -0.93 0.01; Ru(s) -1.35 3.30 0.12; Ru(s) -3.13 1.13 0.06; Ru(s) -3.99 3.64 -0.32; Ru(s) -6.01 5.36 0.09; Ru(s) -2.22 5.78 -0.24; Ru(s) -4.29 7.47 0.05; Ru(s) -0.22 -3.01 0.10"}}, "notes": ["Whatever has over nine atoms other than H is in a wider cell than the rest. Each energy is taken against its own cell's clean slab."], "run_times": ["a search for a fragment's poses with the learned potential PET-MAD (127 atoms): 1,408 s on 16 vCPUs (AMD EPYC).", "a search for a step's saddles with the learned potential PET-MAD (127 atoms): 2,037 s on 16 vCPUs (Intel Xeon).", "rev-vdW-DF2 search for a saddle and its ends in our DFT code, with the learned potential PET-MAD choosing the steps, 2 runs (127 atoms): 1,694 to 1,974 s each on 16 vCPUs (AMD EPYC, Intel Xeon).", "rev-vdW-DF2 relaxation of a slab in our DFT code (96 atoms): 107 s on 16 vCPUs (Intel Xeon).", "rev-vdW-DF2 single point on a slab in our DFT code, with a search for lower electronic states, 3 runs (96 to 127 atoms): 45 to 1,292 s each on 16 vCPUs (AMD EPYC, Intel Xeon).", "r²SCAN+rVV10 single point on a slab in our DFT code, with a search for lower electronic states, 2 runs (96 to 127 atoms): 422 to 1,525 s each on 16 vCPUs (Intel Xeon).", "optB88-vdW single point on a slab in our DFT code, with a search for lower electronic states, 2 runs (96 to 127 atoms): 58 to 91 s each on 16 vCPUs (AMD EPYC).", "RPBE single point on a slab in our DFT code, with a search for lower electronic states, 2 runs (96 to 127 atoms): 39 to 117 s each on 16 vCPUs (AMD EPYC, Intel Xeon).", "searches for saddles and their ends with a learned potential, and not DFT (127 atoms): 31 s on one shared H100.", "rev-vdW-DF2 force constants of an adsorbate by finite differences in our DFT code, 6 runs (127 atoms): 1,225 to 2,672 s each on 16 vCPUs (AMD EPYC, Intel Xeon)."]}